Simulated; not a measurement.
{"material": "amorphous Al₀.₉Hf₀.₁O₁.₅₅ on monolayer MoS₂", "family": "amorphous insulators on monolayer channels", "design": {"channel": "MoS2", "host": "Al", "guest": "Hf", "share": 0.1, "nitrogen": 0}, "what": "one periodic stack of amorphous Al₀.₉Hf₀.₁O₁.₅₅ and monolayer MoS₂, with two interfaces", "formula": "Al46Hf5Mo12H8O83S24", "method": "A stack is periodic, with one perfect trigonal prismatic sheet of 12 formula units between the two faces of a film of the insulator. The film was melted and quenched alone by the learned potential PET-MAD, with every mass set to 25 u, and four hydrogens on each face, which extra anions balance (two H₂O in an oxide). Restraints kept it within 21 Å, the anions apart, and each hydrogen on an anion near its face. That potential, with D3's dispersion, laid the sheet on the film and set the stack's height. Then r²SCAN+rVV10 relaxed its atoms for up to about eight steps at Γ, and r²SCAN at one other k-point lined up the sheet and the film's middle by the potentials at their atoms. The insulator's edges are medians over 6 cells of the glass alone, which PET-MAD quenched and r²SCAN relaxed. They are from PBE0 with 1/ε∞ of exact exchange, in one snapshot of PET-MAD's zero-point and 300 K vibrations. The sheet is cut from the 2H crystal, as r²SCAN+rVV10 relaxes that. Its edges are the free sheet's in HSE06, each moved as spin–orbit coupling moves r²SCAN's. The code is our DFT code, but for the crystal, the spin–orbit shifts and the glass's ε∞, which are VASP's.", "check_against_measurements": {"summary": "This method failed its check, against 20 barriers for holes by photoemission on MoS₂ and WS₂ of one or more layers. A change of insulator was 1.31 eV off (root mean square), where 0.5 was allowed and predicting no change gives 1.28. The values were 1.0 eV off, and the worst, one each of TiO₂ and ZnO, 2.5 eV. Three changes of channel on silica were 0.95 eV off, against 0.57. Six conduction edges by internal photoemission were from 0.4 eV too low to 1.4 eV too high. These figures are from before hydrogen was tethered to the anions in the melt. The channel's gap, which the barrier for electrons subtracts, is unchecked, as are the density, the permittivity and the bonds.", "properties": {}}, "caveats": ["The barriers rest on the dipoles of the film's faces, which the potential and the assumed amount of hydrogen set, and the standard errors leave that out. The potential feels no long-range field, and nothing keeps a film unpolarised. So a stack's barriers are for the film's middle, between faces whose own can differ by 2 eV. An insulator that is grown on a sheet may meet it quite differently, and its screening of the sheet's gap isn't included.", "A stack has a gap if r²SCAN gives it over 0.3 eV at its one k-point. The others are averaged in, and the mean is unsound if they are the majority.", "By our own rule, a cell is partly crystallised if its cations' strongest Bragg peak is over half a perfect crystal's. Glassy ones have 0.15 to 0.4 of it, and some lie between.", "The hybrid's gaps of these glasses can miss those of real films by about 2 eV either way. Silica's is 9.9 eV against a measured 8.9 (Afanas'ev and Stesmans, 2000).", "The quick quench leaves defects in some films, such as molecules of water, or silicon with under four anions."], "against_photoemission": "This very pair wasn't compared. In the check's Al₂O₃ on monolayer MoS₂, the insulator's conduction edge over the channel's valence edge is 0.31 eV above one group's measured value, and the barrier for holes is 0.61 eV below one group's measured value. In the check's Al₂O₃ on multilayer MoS₂, the barrier for holes is within 0.1 eV of the median of 2 series of measurements (whose values span 0.0 eV). This design may miss by another amount.", "this_stack": {"electron_barrier_ev": 2.201, "hole_barrier_ev": 2.817, "r2scan_gap_at_one_k_point_ev": 2.111}, "mean_of_all_stacks": {"electron_barrier_ev": 2.239, "hole_barrier_ev": 2.779, "percent_with_a_gap": 100.0}, "partly_crystallised": false, "strongest_bragg_peak_of_the_cations": 0.182, "closest_pair_across_without_hydrogen": {"atoms": "S–O", "angstrom": 3.02}, "hydrogens_on_no_anion": 0, "oxygens_with_two_or_more_hydrogens": 0, "quench_ps": 14.7, "structure_from_learned_potential": {"lattice_angstrom": [[11.0, 0.0, 0.0], [-5.5, 9.526, 0.0], [0.0, 0.0, 25.509]], "sites_fractional": [["Mo", 0.1648, 0.6622, 0.0634], ["S", 0.8303, 0.3282, 0.0023], ["S", 0.8311, 0.328, 0.1242], ["Mo", 0.3324, 0.9957, 0.0642], ["S", 0.9975, 0.6626, 0.0028], ["S", 0.9981, 0.6616, 0.1246], ["Mo", 0.1652, 0.1616, 0.0635], ["S", 0.8308, 0.827, 0.0028], ["S", 0.8309, 0.8293, 0.1246], ["Mo", 0.3315, 0.4942, 0.0628], ["S", 0.9977, 0.1608, 0.0023], ["S", 0.9958, 0.1615, 0.1234], ["Mo", 0.4976, 0.8291, 0.0631], ["S", 0.1646, 0.4952, 0.0024], ["S", 0.1644, 0.4942, 0.1239], ["Mo", 0.4982, 0.3278, 0.0634], ["S", 0.1664, 0.9948, 0.0035], ["S", 0.165, 0.9956, 0.1249], ["Mo", 0.665, 0.6618, 0.0636], ["S", 0.3319, 0.3275, 0.0022], ["S", 0.3325, 0.3294, 0.124], ["Mo", 0.8296, 0.9936, 0.063], ["S", 0.499, 0.6622, 0.0025], ["S", 0.4969, 0.6614, 0.1232], ["Mo", 0.6637, 0.1614, 0.0633], ["S", 0.3309, 0.8294, 0.0027], ["S", 0.3315, 0.8282, 0.1246], ["Mo", 0.8312, 0.4948, 0.0634], ["S", 0.4974, 0.1612, 0.0027], ["S", 0.499, 0.1626, 0.1248], ["Mo", 0.9977, 0.8286, 0.0639], ["S", 0.6647, 0.4952, 0.0027], ["S", 0.6648, 0.4946, 0.1241], ["Mo", 0.9969, 0.3279, 0.0629], ["S", 0.6638, 0.9951, 0.0022], ["S", 0.6639, 0.9952, 0.1242], ["O", 0.4725, 0.5392, 0.6952], ["O", 0.1261, 0.7088, 0.3299], ["O", 0.4792, 0.0596, 0.6323], ["Al", 0.9646, 0.092, 0.4499], ["Al", 0.0964, 0.9325, 0.8514], ["Al", 0.8118, 0.1548, 0.7284], ["O", 0.5076, 0.2151, 0.7992], ["O", 0.8772, 0.9304, 0.4836], ["O", 0.7313, 0.9216, 0.3021], ["O", 0.4079, 0.9142, 0.2959], ["O", 0.1371, 0.8697, 0.6158], ["O", 0.9454, 0.6081, 0.5978], ["Al", 0.1168, 0.084, 0.3705], ["Al", 0.9821, 0.3381, 0.4001], ["Al", 0.8867, 0.4213, 0.5871], ["O", 0.9584, 0.4693, 0.6673], ["O", 0.6696, 0.5643, 0.609], ["Al", 0.2936, 0.221, 0.5777], ["Al", 0.5507, 0.2438, 0.6375], ["O", 0.3862, 0.1271, 0.443], ["Al", 0.6855, 0.8359, 0.4761], ["Hf", 0.9425, 0.5739, 0.8383], ["Al", 0.4587, 0.0983, 0.2851], ["O", 0.6532, 0.5095, 0.4339], ["O", 0.277, 0.2405, 0.7169], ["Al", 0.2708, 0.414, 0.352], ["Al", 0.4314, 0.3634, 0.6915], ["Al", 0.0408, 0.9575, 0.6313], ["O", 0.2696, 0.9097, 0.754], ["O", 0.9361, 0.0019, 0.3774], ["O", 0.0056, 0.344, 0.5955], ["O", 0.042, 0.9631, 0.6992], ["Al", 0.306, 0.7439, 0.337], ["Al", 0.0409, 0.3684, 0.6627], ["Al", 0.7307, 0.8826, 0.5918], ["Al", 0.6624, 0.9053, 0.7043], ["O", 0.6875, 0.8039, 0.6568], ["O", 0.8902, 0.7527, 0.324], ["O", 0.4428, 0.1436, 0.3503], ["O", 0.6683, 0.3916, 0.3381], ["O", 0.5646, 0.9047, 0.5943], ["O", 0.6357, 0.6306, 0.334], ["Hf", 0.5303, 0.3138, 0.4002], ["Al", 0.7691, 0.3157, 0.3084], ["O", 0.8708, 0.4267, 0.5182], ["O", 0.0066, 0.9376, 0.9047], ["O", 0.0298, 0.5111, 0.7793], ["O", 0.7014, 0.0682, 0.6753], ["Al", 0.3741, 0.8219, 0.7583], ["O", 0.479, 0.7677, 0.3502], ["Al", 0.2868, 0.2582, 0.2668], ["O", 0.9753, 0.2119, 0.6971], ["O", 0.1521, 0.3658, 0.4142], ["O", 0.1147, 0.021, 0.7935], ["O", 0.139, 0.1196, 0.4386], ["O", 0.8146, 0.0685, 0.5813], ["O", 0.0159, 0.7724, 0.8157], ["Al", 0.9566, 0.8213, 0.4782], ["O", 0.3337, 0.8433, 0.4039], ["Al", 0.8285, 0.669, 0.5794], ["O", 0.8867, 0.8532, 0.5933], ["Al", 0.3485, 0.6239, 0.6853], ["Al", 0.0317, 0.521, 0.3301], ["Al", 0.5726, 0.6251, 0.6394], ["O", 0.0952, 0.6099, 0.8858], ["Al", 0.7961, 0.8409, 0.3499], ["O", 0.7811, 0.9948, 0.7548], ["O", 0.1547, 0.2178, 0.2222], ["O", 0.7864, 0.293, 0.7429], ["O", 0.7112, 0.2746, 0.6052], ["O", 0.4743, 0.8261, 0.6981], ["O", 0.1701, 0.9582, 0.3653], ["Al", 0.5853, 0.9546, 0.3161], ["O", 0.5742, 0.3291, 0.6995], ["Al", 0.168, 0.4759, 0.7672], ["Al", 0.2287, 0.9075, 0.5553], ["Al", 0.2546, 0.1089, 0.4862], ["Al", 0.9911, 0.188, 0.5698], ["O", 0.3713, 0.441, 0.2861], ["O", 0.5426, 0.7337, 0.2446], ["Al", 0.0764, 0.6909, 0.6485], ["Al", 0.7637, 0.5676, 0.3066], ["Al", 0.4982, 0.8463, 0.4149], ["O", 0.3239, 0.0919, 0.5507], ["O", 0.2498, 0.7169, 0.6549], ["O", 0.3836, 0.1779, 0.2515], ["O", 0.0364, 0.2204, 0.5045], ["O", 0.884, 0.5006, 0.2888], ["Al", 0.6912, 0.1241, 0.4354], ["Al", 0.409, 0.8721, 0.631], ["Hf", 0.0963, 0.1569, 0.747], ["O", 0.6055, 0.0218, 0.3804], ["Al", 0.0855, 0.8644, 0.7481], ["O", 0.4893, 0.7022, 0.4556], ["O", 0.2026, 0.2299, 0.3316], ["O", 0.3166, 0.6428, 0.7602], ["O", 0.9711, 0.4928, 0.4044], ["O", 0.2806, 0.9886, 0.8623], ["O", 0.3214, 0.8165, 0.5576], ["O", 0.1112, 0.1349, 0.5997], ["Al", 0.9104, 0.5035, 0.73], ["O", 0.7842, 0.5009, 0.7758], ["O", 0.8462, 0.6653, 0.511], ["O", 0.4199, 0.6285, 0.6137], ["O", 0.6372, 0.7619, 0.5396], ["O", 0.4181, 0.4351, 0.3927], ["O", 0.2989, 0.2849, 0.5129], ["Al", 0.2035, 0.3621, 0.4828], ["Al", 0.3988, 0.0376, 0.8045], ["O", 0.1953, 0.4594, 0.6955], ["O", 0.1274, 0.3149, 0.7924], ["Al", 0.3376, 0.002, 0.3916], ["O", 0.6434, 0.1466, 0.2845], ["Al", 0.6487, 0.3236, 0.7617], ["Al", 0.0374, 0.7813, 0.3614], ["O", 0.8693, 0.1789, 0.4304], ["O", 0.4248, 0.3018, 0.6237], ["O", 0.6639, 0.5524, 0.2476], ["Al", 0.5698, 0.6049, 0.4046], ["O", 0.0073, 0.6981, 0.7107], ["O", 0.6811, 0.2813, 0.4361], ["O", 0.9609, 0.725, 0.4233], ["O", 0.2106, 0.5419, 0.3338], ["O", 0.6213, 0.9612, 0.4708], ["Hf", 0.4159, 0.6983, 0.5396], ["O", 0.7863, 0.4748, 0.8877], ["O", 0.2669, 0.5199, 0.5157], ["O", 0.7088, 0.7838, 0.4115], ["Hf", 0.8369, 0.5092, 0.4577], ["Al", 0.6664, 0.0896, 0.6108], ["O", 0.1316, 0.9155, 0.5001], ["Al", 0.5321, 0.5885, 0.276], ["O", 0.4823, 0.9398, 0.8038], ["O", 0.9253, 0.322, 0.3335], ["H", 0.1289, 0.1345, 0.2022], ["H", 0.6897, 0.8598, 0.2709], ["H", 0.5208, 0.7285, 0.2078], ["H", 0.673, 0.5253, 0.2124], ["H", 0.1271, 0.5748, 0.9137], ["H", 0.3057, 0.9439, 0.8894], ["H", 0.6882, 0.4234, 0.8789], ["H", 0.0077, 0.0219, 0.9149]]}, "structure_after_r2scan": {"lattice_angstrom": [[11.0, 0.0, 0.0], [-5.5, 9.526, 0.0], [0.0, 0.0, 25.509]], "sites_fractional": [["Mo", 0.1536, 0.5931, 0.0663], ["S", 0.8204, 0.2602, 0.0051], ["S", 0.8205, 0.26, 0.1278], ["Mo", 0.3206, 0.9265, 0.0668], ["S", 0.9867, 0.5927, 0.0051], ["S", 0.9875, 0.5935, 0.1276], ["Mo", 0.154, 0.0929, 0.0659], ["S", 0.8204, 0.759, 0.0046], ["S", 0.8207, 0.7603, 0.1272], ["Mo", 0.3195, 0.4253, 0.0659], ["S", 0.9872, 0.0942, 0.005], ["S", 0.9858, 0.0916, 0.1266], ["Mo", 0.4869, 0.7596, 0.0662], ["S", 0.153, 0.4263, 0.0048], ["S", 0.1539, 0.4267, 0.1274], ["Mo", 0.4865, 0.2593, 0.0662], ["S", 0.1551, 0.9262, 0.0052], ["S", 0.1536, 0.9266, 0.1277], ["Mo", 0.654, 0.5932, 0.0661], ["S", 0.3203, 0.2591, 0.0045], ["S", 0.3205, 0.2594, 0.127], ["Mo", 0.82, 0.9259, 0.0656], ["S", 0.487, 0.5929, 0.0049], ["S", 0.4861, 0.5912, 0.127], ["Mo", 0.6538, 0.0935, 0.0663], ["S", 0.3204, 0.7602, 0.0051], ["S", 0.3204, 0.7593, 0.1277], ["Mo", 0.8208, 0.4266, 0.0664], ["S", 0.4868, 0.0928, 0.0051], ["S", 0.4874, 0.0935, 0.1279], ["Mo", 0.9875, 0.7599, 0.0661], ["S", 0.6537, 0.426, 0.0053], ["S", 0.6535, 0.4263, 0.1275], ["Mo", 0.9868, 0.2601, 0.0664], ["S", 0.653, 0.9265, 0.0048], ["S", 0.6544, 0.9269, 0.1271], ["O", 0.4768, 0.5572, 0.6946], ["O", 0.1296, 0.7267, 0.3287], ["O", 0.4834, 0.0772, 0.6321], ["Al", 0.9681, 0.1106, 0.4491], ["Al", 0.0978, 0.9475, 0.851], ["Al", 0.8143, 0.1704, 0.7284], ["O", 0.5098, 0.2303, 0.7996], ["O", 0.8803, 0.9482, 0.4825], ["O", 0.7334, 0.9402, 0.3011], ["O", 0.4105, 0.9331, 0.2949], ["O", 0.1405, 0.8877, 0.6155], ["O", 0.9492, 0.6255, 0.597], ["Al", 0.1204, 0.102, 0.37], ["Al", 0.9854, 0.3564, 0.399], ["Al", 0.8906, 0.4389, 0.5863], ["O", 0.9622, 0.4869, 0.6673], ["O", 0.6732, 0.5827, 0.6077], ["Al", 0.2988, 0.24, 0.5771], ["Al", 0.5553, 0.2611, 0.6375], ["O", 0.3898, 0.1455, 0.4421], ["Al", 0.6885, 0.8535, 0.475], ["Hf", 0.9504, 0.596, 0.8372], ["Al", 0.4597, 0.1169, 0.2836], ["O", 0.6578, 0.5285, 0.4322], ["O", 0.2814, 0.259, 0.7157], ["Al", 0.2741, 0.4324, 0.351], ["Al", 0.4367, 0.3816, 0.6912], ["Al", 0.0447, 0.9759, 0.6309], ["O", 0.2714, 0.9265, 0.7534], ["O", 0.9398, 0.0196, 0.3762], ["O", 0.0095, 0.3617, 0.5952], ["O", 0.0453, 0.9818, 0.6988], ["Al", 0.3093, 0.7622, 0.336], ["Al", 0.0435, 0.3853, 0.6626], ["Al", 0.7345, 0.9006, 0.5908], ["Al", 0.6655, 0.9215, 0.704], ["O", 0.6908, 0.8217, 0.6558], ["O", 0.8938, 0.7706, 0.3231], ["O", 0.4458, 0.1627, 0.3491], ["O", 0.6722, 0.4096, 0.3374], ["O", 0.5679, 0.9223, 0.5933], ["O", 0.6396, 0.6493, 0.3322], ["Hf", 0.5337, 0.3318, 0.3995], ["Al", 0.7725, 0.334, 0.3073], ["O", 0.8753, 0.445, 0.5174], ["O", 0.0115, 0.9472, 0.9065], ["O", 0.0345, 0.5285, 0.7791], ["O", 0.706, 0.0849, 0.6747], ["Al", 0.3773, 0.8402, 0.7571], ["O", 0.4822, 0.787, 0.3493], ["Al", 0.2864, 0.2771, 0.2658], ["O", 0.9792, 0.2297, 0.6977], ["O", 0.1552, 0.384, 0.4135], ["O", 0.1187, 0.0409, 0.7941], ["O", 0.1423, 0.1376, 0.4379], ["O", 0.8188, 0.0863, 0.5808], ["O", 0.0126, 0.7902, 0.8129], ["Al", 0.96, 0.8396, 0.4772], ["O", 0.3366, 0.8619, 0.4028], ["Al", 0.8328, 0.687, 0.5785], ["O", 0.8911, 0.8714, 0.5927], ["Al", 0.352, 0.6421, 0.6844], ["Al", 0.0358, 0.5389, 0.3284], ["Al", 0.5765, 0.6426, 0.6387], ["O", 0.1176, 0.6618, 0.8822], ["Al", 0.7996, 0.8592, 0.3486], ["O", 0.7821, 0.0103, 0.755], ["O", 0.157, 0.2564, 0.2227], ["O", 0.7892, 0.309, 0.7429], ["O", 0.7153, 0.2919, 0.6047], ["O", 0.4776, 0.8435, 0.6972], ["O", 0.1737, 0.9763, 0.3644], ["Al", 0.5884, 0.975, 0.3152], ["O", 0.579, 0.3468, 0.6996], ["Al", 0.1736, 0.4949, 0.7664], ["Al", 0.2315, 0.9254, 0.5548], ["Al", 0.2584, 0.1276, 0.4856], ["Al", 0.9951, 0.206, 0.5693], ["O", 0.3755, 0.4592, 0.2853], ["O", 0.5479, 0.7506, 0.2425], ["Al", 0.0793, 0.7076, 0.6481], ["Al", 0.7674, 0.5855, 0.3057], ["Al", 0.5014, 0.8649, 0.414], ["O", 0.3274, 0.11, 0.55], ["O", 0.2529, 0.7343, 0.6542], ["O", 0.3805, 0.1938, 0.2506], ["O", 0.0397, 0.2388, 0.5038], ["O", 0.8874, 0.5187, 0.2878], ["Al", 0.6949, 0.1427, 0.4346], ["Al", 0.4122, 0.8894, 0.6301], ["Hf", 0.103, 0.1769, 0.7471], ["O", 0.6087, 0.0406, 0.3797], ["Al", 0.0872, 0.8819, 0.747], ["O", 0.4929, 0.7215, 0.4547], ["O", 0.2048, 0.2475, 0.3308], ["O", 0.3208, 0.6615, 0.7593], ["O", 0.974, 0.5108, 0.4031], ["O", 0.2787, 0.9933, 0.8623], ["O", 0.3244, 0.8344, 0.5571], ["O", 0.1156, 0.1535, 0.5993], ["Al", 0.9136, 0.5205, 0.7299], ["O", 0.7881, 0.5172, 0.7764], ["O", 0.8498, 0.6837, 0.5101], ["O", 0.4237, 0.6466, 0.613], ["O", 0.641, 0.7801, 0.5386], ["O", 0.4218, 0.4543, 0.3915], ["O", 0.3022, 0.3034, 0.5123], ["Al", 0.207, 0.3808, 0.4822], ["Al", 0.3997, 0.0528, 0.8048], ["O", 0.1994, 0.4771, 0.6946], ["O", 0.1354, 0.3356, 0.7922], ["Al", 0.3415, 0.0209, 0.3905], ["O", 0.6453, 0.165, 0.2836], ["Al", 0.6518, 0.3395, 0.7624], ["Al", 0.0412, 0.7993, 0.3603], ["O", 0.8729, 0.1968, 0.4292], ["O", 0.4296, 0.3194, 0.6235], ["O", 0.6666, 0.5661, 0.2464], ["Al", 0.5743, 0.6231, 0.4028], ["O", 0.0092, 0.715, 0.71], ["O", 0.6848, 0.2998, 0.4352], ["O", 0.9654, 0.7439, 0.4224], ["O", 0.2145, 0.56, 0.333], ["O", 0.6251, 0.9799, 0.4699], ["Hf", 0.4198, 0.7172, 0.5387], ["O", 0.8051, 0.4969, 0.8898], ["O", 0.2699, 0.5387, 0.515], ["O", 0.7119, 0.8021, 0.4101], ["Hf", 0.8414, 0.5281, 0.4569], ["Al", 0.6698, 0.1065, 0.6102], ["O", 0.1346, 0.9337, 0.4995], ["Al", 0.5362, 0.6048, 0.2738], ["O", 0.4841, 0.9558, 0.8035], ["O", 0.9288, 0.34, 0.3323], ["H", 0.0806, 0.1658, 0.2135], ["H", 0.691, 0.8781, 0.2701], ["H", 0.5312, 0.7501, 0.2056], ["H", 0.6717, 0.5274, 0.213], ["H", 0.1547, 0.6341, 0.9108], ["H", 0.2871, 0.9219, 0.8816], ["H", 0.7058, 0.4337, 0.8886], ["H", 0.9175, 0.9306, 0.9034]]}, "definitions": "The barrier for holes is the channel's valence edge less the insulator's, and that for electrons is the insulator's conduction edge less the channel's. By our own rule, the glass's valence edge passes over one filled level for every 20 anions, which in oxides usually puts it 0.2 to 0.7 eV under the highest, and with nitrogen can put it further. Its conduction edge passes over up to as many empty levels that are spread over fewer than ten atoms.", "run_times": ["r²SCAN and HSE06 on the channel in our DFT code, 2 runs (3 to 12 atoms): 8 to 30 s each on 16 vCPUs (AMD EPYC, Intel Xeon).", "melt, quench and vibrations of the glass with PET-MAD, 6 runs (120 atoms): 1,011 to 3,952 s each on 4 vCPUs (AMD EPYC, Intel Xeon).", "r²SCAN relaxation of the glass in our DFT code, 6 runs (120 atoms): 106 to 282 s each on 16 vCPUs (AMD EPYC, Intel Xeon).", "levels of the glass in our DFT code, once with HSE06 and twice with dielectric-dependent PBE0, 6 runs (120 atoms): 231 to 403 s each on 16 vCPUs (AMD EPYC, Intel Xeon).", "melt and quench of the film with PET-MAD, 16 runs (142 atoms): 1,057 to 2,315 s each on 4 vCPUs (AMD EPYC, Intel Xeon).", "relaxation of the sheet on the film with PET-MAD and D3, 16 runs (178 atoms): 327 to 498 s each on 4 vCPUs (Intel Xeon).", "r²SCAN+rVV10 relaxation of the stack in our DFT code, 16 runs (178 atoms): 44 to 148 s each on 16 vCPUs (AMD EPYC, Intel Xeon)."]}